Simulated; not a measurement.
{"formula": "AgRhAsO6", "space_group": "P-31c", "property": "magnetic ordering temperature, exchange couplings and magnons", "method": {"name": "r²SCAN linear response, with a classical Monte Carlo", "program": "The DFT code and UppASD 6.0.2"}, "notes": ["These values belong to the calculated collinear order, which may well not be the real one, and another order would have others.", "The spins are turned slightly, with all the electrons free to relax, and the energy is mapped on E = −Σ J e·e over pairs of unit vectors, so a positive J favours parallel spins.", "The model leaves out anisotropy, which can hold a collinear order against a small gain.", "The Curie–Weiss temperature is much rougher than an ordering temperature, and can have the wrong sign where couplings compete.", "A coupling's neighbours are the number of such pairs that an atom of its first site has, on average.", "The remaining notes are on the crystal's structure and ground state.", "Without a U, r²SCAN can turn an insulating oxide or halide with moments into a metal.", "r²SCAN can give a metal moments that are too large, or that the real one lacks, and can choose the wrong order."], "caution": "Some of these results are doubtful; see the notes after them.", "values": {"curie_temperature_K": null, "mean_field_temperature_K": null, "curie_weiss_temperature_K": 35, "model_keeps_the_order": false, "magnon_bandwidth_meV": null, "mean_spins_with_what_they_induce_μB": {"Ag": 0.67, "Rh": 1.35}, "chief_couplings": [{"pair": "Ag–Rh", "distance_Å": 3.7, "neighbours": 3, "spins": "parallel", "J_meV": 5.43}, {"pair": "Ag–Rh", "distance_Å": 3.7, "neighbours": 3, "spins": "opposed", "J_meV": -1.42}, {"pair": "Ag–Rh", "distance_Å": 7.52, "neighbours": 3, "spins": "parallel", "J_meV": 1.1}, {"pair": "Ag–Rh", "distance_Å": 7.52, "neighbours": 3, "spins": "opposed", "J_meV": 0.47}, {"pair": "Ag–Ag", "distance_Å": 4.63, "neighbours": 1, "spins": "parallel", "J_meV": -4.25}, {"pair": "Ag–Ag", "distance_Å": 4.63, "neighbours": 1, "spins": "parallel", "J_meV": -1.43}, {"pair": "Ag–Ag", "distance_Å": 5.01, "neighbours": 6, "spins": "parallel", "J_meV": 1.54}, {"pair": "Ag–Ag", "distance_Å": 6.82, "neighbours": 3, "spins": "parallel", "J_meV": -2.6}, {"pair": "Ag–Ag", "distance_Å": 6.82, "neighbours": 6, "spins": "parallel", "J_meV": 1.45}, {"pair": "Ag–Ag", "distance_Å": 6.82, "neighbours": 3, "spins": "parallel", "J_meV": -1.38}, {"pair": "Rh–Rh", "distance_Å": 5.01, "neighbours": 3, "spins": "parallel", "J_meV": 1.05}, {"pair": "Rh–Rh", "distance_Å": 5.01, "neighbours": 3, "spins": "parallel", "J_meV": -0.44}, {"pair": "Rh–Rh", "distance_Å": 5.46, "neighbours": 6, "spins": "opposed", "J_meV": -1.3}]}, "structure": {"cell": {"a": 5.011, "c": 9.255}, "sites": [["Ag", "2b", 0, 0, 0], ["Rh", "2c", "1/3", "2/3", 0.25], ["As", "2d", "2/3", "1/3", 0.25], ["O", "12i", 0.0151, 0.3782, 0.6382]], "relaxed_in": "r²SCAN", "starting_structure": "a calculated one from the Alexandria database"}, "ground_state": {"method": "r²SCAN", "program": "dft", "energy_above_hull_meV_per_atom": 103, "magnetic_order": "ferrimagnetic"}, "notes_on_the_results": {"notes": ["An oxide or a halide without a gap is often a false metal, whose couplings can be far from the real crystal's.", "In this calculation it is a metal. The moment on O (0.20 μB) counts as induced, and not as a spin. Induced moments are by Hirshfeld's partitioning. Divalent silver is like divalent copper, for which KCuF₃ came out over four times too warm, and it has hardly been tested here.", "All of one atom's couplings add up to: Ag +22.2, Rh +27.1 meV. In such a sum each counts as positive where it favours this order. The model fades them out between 12 and 24 Å, and each sum is of the faded ones, though the chief couplings are given whole. Pairs that the crystal's symmetry relates have different couplings in this order, which no Heisenberg model on a rigid lattice would give. One cause may be that the order strains the cell, so that the pairs' lengths differ from those listed by up to 0.03 Å. The couplings are therefore averaged for all but the magnons, and then add up to: Ag +2.82, Rh +7.73 meV. In the model, parallel spins lie 4.8 meV per spin below this order, with the structure held.", "Cooled in UppASD, the model ends in a spiral or canted state, 5.2 meV per spin below this order. That gain is 66.2% of the cooled state's energy. In that state the Ag–Rh pairs at 3.70 Å that are parallel in this order have a mean cosine of −0.31, and the Ag–Ag pairs at 6.82 Å that are parallel in this order have a mean cosine of −0.81.", "In a classical Monte Carlo (UppASD) the cooled state orders at 44 K, against 72 K in mean field. Since that state isn't the collinear order that was calculated, neither of its temperatures is given as a value. Couplings from small turns may not hold so far from the calculated order, so they suggest only that turning some spins would lower it. Pairs with the small moments of Ag and Rh carry 94% of the couplings. Such moments change their size as they turn, which the model leaves out, so the temperatures are rough. In a ferrimagnet the Curie–Weiss temperature describes only the susceptibility far above the transition, and says little about the transition itself.", "The response is on a k-mesh of 600 points, with a smearing of 0.1 eV.", "A metal's distant couplings converge slowly. In our test on 142 metals of up to 16 atoms, by the force theorem, a k-mesh 1.5 times as fine, with the couplings faded out by 36 Å, changed the mean-field temperature by a median 1%. It changed those stiffnesses and magnon speeds that we would give as values by a median 3%, and one in ten by over 14%, and it reversed the order's stability against small turns in 9 of the metals.", "The remaining notes are on the crystal's structure and ground state.", "In its magnetic order, a distortion shifts atoms by up to 0.02 Å, which is averaged out in the structure that is given.", "The ground state leaves out spin–orbit coupling, which is strong on Rh, and can change or remove the moments, and with them the order and any gap."]}, "run_times": {"this_property": ["r²SCAN single point (18 atoms, 75 k-points, spin-polarised, light settings): 22 s on 4 vCPUs (AMD EPYC).", "r²SCAN single point with exchange couplings (18 atoms, 600 k-points, spin-polarised): 14 min on 16 vCPUs (Intel Xeon).", "UppASD, classical Heisenberg Monte Carlo temperature scan with the model's ground state and spin waves (4 spins and 2,366 couplings per cell, supercells of some thousands of spins): 19 min on 2 vCPUs (AMD EPYC).", "Together these used 4.3 vCPU-hours."]}}